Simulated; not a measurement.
{"formula": "V2Cr4Ga3N3", "space_group": "C2/c", "property": "altermagnetism and spin splitting", "method": {"name": "r²SCAN", "program": "dft", "known_error": "Its classing of a given order agreed with a second analysis for all 137 antiferromagnets in our tests, so it is as sure as the calculated order and structure."}, "notes": ["The remaining notes are on the crystal's structure and ground state.", "A non-collinear magnetic order, of which none was calculated, may be lower.", "r²SCAN can give a metal moments that are too large, or that the real one lacks, and can choose the wrong order."], "caution": "The crystal's structure or ground state is in some doubt; see the notes after the results.", "values": {"is_altermagnet": false, "largest_spin_moment_within_a_sphere_μB": 2.31, "best_other_order_less_best_altermagnet_meV_per_magnetic_atom": -15}, "structure": {"cell": {"a": 8.701, "b": 5, "c": 13.315, "beta": 102.65}, "sites": [["V", "8f", 0.0552, 0.0841, 0.9154], ["Cr", "8f", 0.1135, 0.4175, 0.0906], ["Cr", "8f", 0.2194, 0.4157, 0.4094], ["Ga", "4e", 0, 0.5888, 0.25], ["Ga", "8f", 0.1638, 0.0802, 0.2499], ["N", "4c", 0.25, 0.25, 0], ["N", "8f", 0.0847, 0.2539, 0.4999]], "relaxed_in": "r²SCAN", "starting_structure": "a calculated one from the Open Quantum Materials Database"}, "ground_state": {"method": "r²SCAN", "program": "dft", "energy_above_hull_meV_per_atom": 50, "magnetic_order": "antiferromagnetic"}, "notes_on_the_results": {"notes": ["In the calculated order, spins are opposed in all of the V–V pairs at 2.77 Å and in half of the Cr1–V pairs at 2.82 Å. An element's sites are numbered as they come in the structure. The real crystal's pattern can be another.", "It isn't an altermagnet, since an inversion takes one spin's atoms to the other's, which makes the two spins' bands the same at every k-point. Of the orders that were searched, the best altermagnet lies 15 meV per V or Cr atom higher.", "The remaining notes are on the crystal's structure and ground state.", "In its magnetic order, a distortion shifts atoms by up to 0.04 Å, which is averaged out in the structure that is given."]}}